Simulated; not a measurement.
{"formula": "Y6ReO12", "space_group": "R-3", "property": "electric field gradients and quadrupole couplings", "method": {"name": "r²SCAN", "program": "dft", "known_error": "In our tests on 74 crystals, none a known magnet or with a U, 83 quadrupole couplings lay typically 10% from the measured ones, but small ones can be far off, and in four salts with nearly degenerate d orbitals Fe's Mössbauer splittings were mostly 1.6 to 3 times too large."}, "notes": ["The gradients are for atoms at rest. Vzz is the tensor's principal value of largest size. A coupling is the size of eQVzz/h, for the isotope's tabulated quadrupole moment Q (Stone, IAEA, INDC(NDS)-0833, 2021). A site's number counts its element's sites in the structure's order. The gradients are calculated with harder PAW data than usual, which can change the gradients at elements other than Re by about a tenth.", "Spin–orbit coupling is left out, which can move the gradients at and beside Re. In our tests it moved some heavy elements' by next to nothing, and Bi's in Bi₂Se₃ by over half.", "The gradients are those of the magnetic state, whose order, uneven filling of the orbitals or slight distortion can give a site a gradient or an asymmetry that the structure's symmetry forbids. Where it makes a site's atoms differ, the largest is given. An NQR line leaves out the hyperfine field of that order, which would split it.", "The remaining notes are on the crystal's structure and ground state.", "The magnetic orders were compared without spin–orbit coupling, which is strong on Re, and can change which is lowest.", "r²SCAN can choose the wrong magnetic order, or give one to a crystal that really has none."], "caution": "Some of these results are doubtful; see the notes after them.", "structure": {"cell": {"a": 9.765, "c": 9.3}, "sites": [["Y", "18f", 0.0422, 0.2542, 0.6446], ["Re", "3a", 0, 0, 0], ["O", "18f", 0.0322, 0.2237, 0.4004], ["O", "18f", 0.0387, 0.1842, 0.89]], "relaxed_in": "r²SCAN", "starting_structure": "a calculated one from the Open Quantum Materials Database"}, "values": {"sites": {"Y": {"Vzz_1e21_V_per_m2": -13.2, "asymmetry": 0.39}, "Re": {"Vzz_1e21_V_per_m2": -20.3, "asymmetry": 0.0, "Vzz_axis": "along c", "isotope": "187Re", "quadrupole_coupling_size_MHz": 952, "highest_NQR_line_MHz": 286}, "O1": {"Vzz_1e21_V_per_m2": 2.48, "asymmetry": 0.86, "isotope": "17O", "quadrupole_coupling_size_MHz": 1.53, "highest_NQR_line_MHz": 0.415}, "O2": {"Vzz_1e21_V_per_m2": 2.65, "asymmetry": 0.93, "isotope": "17O", "quadrupole_coupling_size_MHz": 1.64, "highest_NQR_line_MHz": 0.439}}}, "ground_state": {"method": "r²SCAN", "program": "dft", "energy_above_hull_meV_per_atom": 0, "magnetic_order": "ferromagnetic", "kind_of_order_is_decided_in_this_method": false}, "notes_on_the_results": {"notes": ["By Löwdin's projections, Re's d orbitals hold 4.57 electrons, and dxy + dx²−y² − (dxz + dyz)/2 − dz² is −0.46, with z along the axis of Vzz. These counts move charge from anions to cations, so they compare only between sites with like neighbours, and to about 0.03 electron. A positive imbalance makes Vzz more positive, but uneven p orbitals, which aren't counted, often outweigh it.", "Where the asymmetry is near 1, Vzz's sign and axis say little.", "The remaining notes are on the crystal's structure and ground state.", "The magnetic order is undecided, since the lowest states are too close to rank with confidence.", "Without a U, the gap in r²SCAN of a compound with moments on an open d shell can be several times too narrow."]}, "run_times": {"this_property": ["r²SCAN single point with electric field gradients (19 atoms, 160 k-points, spin-polarised, 800 eV cutoff): 36 s on 16 vCPUs (AMD EPYC).", "r²SCAN single point (19 atoms, 160 k-points, spin-polarised): 18 s on 16 vCPUs (AMD EPYC).", "Together these used 14 vCPU-minutes."]}}